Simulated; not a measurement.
{"what": "Modifying a surface, as before an etch: added F, on bare W(110)", "coverage": "3 F atoms in the cell, which is 3.5 per nm², or 1/4 for each (1×1) cell of the unreconstructed face", "series": "The coverage changes, through 1, 3, 4, 6, 9, 12, 18 and 24 in the cell.", "method": "Plane-wave PAW DFT in our DFT code, with a smooth cutoff centred on 570 eV, a shifted 4×4 mesh, a dipole correction, and Gaussian smearing of 0.2 eV, extrapolated to zero. Slabs and gases were relaxed in r²SCAN+rVV10. RPBE and rev-vdW-DF2 are single points on the r²SCAN+rVV10 structures and lattice, and of those only rev-vdW-DF2 has dispersion. The cell keeps the untreated lattice, so a modified layer can be strained. Energies have no zero-point, thermal or spin–orbit terms, and none is a barrier. Each slab's energy had a search for lower electronic states, spin-polarised ones included. Each gas is the lowest of a few shapes, in each functional's own lowest spin, which needn't be the measured ground state.", "starting_surface": "W₆₀, over 84.8 Å². The slab was cut from the bulk crystal, with 5 atomic layers. The lowest 2 are held at the bulk's places.", "search": "Basin hopping with short anneals, on the learned potentials PET-MAD-XS and PET-MAD-S (1.6), which have no spin, tried 6,921 structures, with the added atoms on the surface, in its bonds and beneath it. The lowest structures with other added elements were also tried here, first on a learned potential. The surface's own atoms could move, but none was added or lost. A structure didn't count if a molecule had come off, if two like added atoms had bonded, if one lay among the held atoms, or if it stood over 6 Å above the starting top. DFT calculated 16 of them and relaxed 15, with PET-MAD-S choosing the optimiser's steps. DFT ranked them without spin, apart from the few that had a search for lower states. The lowest in this cell needn't be the real surface's form, nor one that it can reach.", "known_errors": "This kind's check against measurements passed for structures, and missed for energies and levels. In r²SCAN+rVV10, 25 bond lengths of adatoms on metals, Si and Ge were off by a mean 1.3% (0.03 Å), and the commonest site was right in all 30 layers, though for I on Ni(100) the lowest structure was a rebuilt one, and not the measured overlayer. It overbound H, O, Cl and I on metals by a mean 12% of the bond to the free atom (0.41 eV in 14 cases, against a mark of 8%), and by 28% in the four with a halogen. On those 14, rev-vdW-DF2 erred by 12% and RPBE by 5%. They take the lowest calculated coverage, which can be below the measured one. In r²SCAN+rVV10, eight changes of a work function, ionisation energy or electron affinity were off by a mean 38% (0.51 eV, against a mark of 25%), and 11 of 12 measured signs were right. The largest error was 87% (2.6 eV), for O on diamond, where the search found a rebuilt layer that the real surface needn't have. Against nine measured enthalpies of reactions among main-group gases, the bare electronic energies were off by a mean 2% (0.16 eV) in r²SCAN+rVV10, 8% in RPBE, 5% in rev-vdW-DF2 and 2% in HSE06. Against four of tungsten's fluorides, which also lack spin–orbit coupling, r²SCAN+rVV10 overbound by a mean 7% (0.9 eV). Removal energies haven't been checked against measurements, and aren't etch rates. They can jump by several eV between coverages, with how well the hole heals. Of about 1,600 whose remaining atoms another calculation also reached, a fifth were over 10% lower with the rest in its lowest known form. RPBE's removal energies can be far below the others'. In one test each on Si, TiN and HfO₂, relaxing the slabs in RPBE at its own volume raised them by 1, 5 and 19% (up to 0.65 eV), which closed under a fifth of that difference. A second search, twice as hard and from another seed, ended over 0.05 eV a cell above or below the first in 3 of 78 plain overlayers, and in 33 of 76 rebuilt layers. Those 33 differed by a median 3% of the mean reaction energy (0.04 eV), and four by over 10%. On the same structures and one k-point, VASP differed from our DFT code by a mean 0.7% in both 173 reaction energies (0.01 eV) and 100 removal energies (0.03 eV).", "lowest_structure_in_r²SCAN+rVV10": "The added atoms lie on the surface, and break none of its back bonds.", "reaction_energies_eV (negative is downhill)": [{"reaction": "1/2 F₂(g) → F(surface)", "mean_from_the_starting_surface": {"r²SCAN+rVV10": -4.19, "RPBE": -3.54, "rev-vdW-DF2": -3.92}, "methods_on_its_sign": "they agree", "mean_from_1_to_3_in_the_cell": {"r²SCAN+rVV10": -4.23, "RPBE": -3.55, "rev-vdW-DF2": -3.94}}, {"reaction": "F(g) → F(surface)", "mean_from_the_starting_surface": {"r²SCAN+rVV10": -5.06, "RPBE": -4.52, "rev-vdW-DF2": -5.1}, "methods_on_its_sign": "they agree"}, {"reaction": "HF(g) → F(surface) + 1/2 H₂(g)", "mean_from_the_starting_surface": {"r²SCAN+rVV10": -1.38, "RPBE": -0.84, "rev-vdW-DF2": -1.21}, "methods_on_its_sign": "they agree"}], "taking_off_an_atom": {"about": "The energy to take one atom of the surface into the gas, alone or with ligands from within 5 Å. PET-MAD-S ranked up to 12 unlike atoms that have enough within that reach, mostly with only their own and the nearest others, and DFT relaxed what the easiest of those left behind. That had no further search, so each value is an upper bound on its reaction's energy in this cell. A lone atom was taken from a modified site. Bonds and moves are net changes, since a like atom can drop into the hole. Only these products were tried.", "from_this_surface": [{"leaves_as": "W(g)", "its_unpaired_electrons_in_r²SCAN+rVV10": 6, "energy_eV": {"r²SCAN+rVV10": 9.27, "RPBE": 8.24, "rev-vdW-DF2": 9.53}, "methods_on_the_sign": "they agree", "bonds_cut": {"W–W": 6, "W–F": 1}, "atoms_tried": 3, "largest_move_of_the_rest_Å": 0.56}], "from_the_starting_surface": [{"leaves_as": "W(g)", "its_unpaired_electrons_in_r²SCAN+rVV10": 6, "energy_eV": {"r²SCAN+rVV10": 10.45, "RPBE": 9.5, "rev-vdW-DF2": 10.59}, "methods_on_the_sign": "they agree", "bonds_cut": {"W–W": 6}, "atoms_tried": 1, "largest_move_of_the_rest_Å": 0.06}]}, "the_modified_layer": {"about": "All in r²SCAN+rVV10, as means over each group. For the surface's own atoms, two numbers are the values before and after the modification. Bonds are judged by distance. A back bond joins two of the starting surface's atoms, other than H and terminal groups, and counts as broken once it's 25% longer or another atom has gone into it. ICOHP (more negative for a stronger covalent bond, and not a bond energy) and the bond order ICOBI come from our DFT code's own, still provisional projection, and compare only between bonds of the same elements. Bader's charges are left out where their basins are in doubt. Löwdin's depend on the projection, and show only trends.", "added_atoms": [{"atoms": "3 F, bonded to 2 W", "height_over_those_Å": 1.58, "Bader_charge_e": -0.72, "Löwdin_charge_e": -0.47, "F–W": {"length_Å": 2.116, "range_Å": [2.09, 2.15], "ICOHP_eV": -2.94, "ICOBI": 0.31}}], "lowest_and_highest_added_atom_over_the_starting_top_Å": [1.6, 1.63], "mean_distance_to_the_nearest_like_added_atom_Å": {"F": 2.6}, "the_surface's_atoms": [{"atoms": "6 W, bonded to 1 F of the added atoms", "rise_Å": 0.04, "Bader_charge_e": [-0.07, 0.25], "change_of_Löwdin_charge_e": 0.19, "back_bonds_an_atom": {"before": 6.0, "kept": 6.0}, "kept_back_bonds": {"to": "W", "length_Å": [2.717, 2.74], "ICOHP_eV": [-2.6, -2.39], "ICOBI": [0.621, 0.569]}}], "broken_back_bonds_in_the_cell": 0}, "levels_eV": {"work_function_before_and_after": {"r²SCAN+rVV10": [4.93, 5.11], "RPBE": [4.64, 4.82], "rev-vdW-DF2": [5.0, 5.19]}, "its_change": {"r²SCAN+rVV10": 0.18, "RPBE": 0.17, "rev-vdW-DF2": 0.19}}, "other_structures": {"others_that_r²SCAN+rVV10_relaxed_to_within_0.01_to_0.2_eV_a_cell": 9, "some_with_other_sites_or_bonds (which needn't be the next lowest)": [{"r²SCAN+rVV10_energy_above_this_one_eV_a_cell": 0.1, "added_atoms": "2 F bonded to 3 W; 1 F bonded to 2 W. Broken bonds of the surface's own: 0."}]}, "structure": {"about": "Relaxed in r²SCAN+rVV10, in Cartesian Å, and without its 36 deepest atoms.", "cell": [[10.485, 0.0, 0.0], [-3.813, 8.088, 0.0], [0.0, 0.0, 28.0]], "added": ["F 4.41 3.44 12.51", "F -0.12 6.00 12.51", "F 2.14 4.72 12.47"], "others": ["W -0.04 7.45 10.93", "W 4.33 1.98 10.93", "W 4.83 4.73 10.92", "W -0.54 4.71 10.92", "W 2.45 6.10 10.90", "W 1.84 3.33 10.90", "W 6.69 0.67 10.86", "W 1.41 0.68 10.86", "W 9.53 2.02 10.85", "W 5.24 7.41 10.85", "W 7.20 3.36 10.81", "W 7.57 6.07 10.81", "W 3.34 4.04 8.75", "W 0.95 5.40 8.75", "W 5.24 0.00 8.73", "W 2.86 1.35 8.73", "W 5.71 2.69 8.72", "W -1.42 6.74 8.72", "W 3.82 6.74 8.71", "W 0.47 2.70 8.71", "W 6.20 5.40 8.69", "W 8.58 4.03 8.69", "W 0.00 0.01 8.69", "W 8.10 1.34 8.69"]}, "run_times": ["r²SCAN+rVV10 relaxation of the starting surface in our DFT code, with other functionals' single points (60 atoms): 1,754 s on 16 vCPUs (AMD EPYC).", "r²SCAN+rVV10 relaxations of a gas in our DFT code, with other functionals' single points, 5 runs (1 to 2 atoms): 29 to 1,851 s each on 8 vCPUs (AMD EPYC).", "relaxations with the treatment undone, on the learned potential PET-MAD-S (1.6): 15 s on 32 vCPUs (Intel Xeon).", "r²SCAN+rVV10 relaxations of the surfaces that products leave behind, in our DFT code, with other functionals' single points, 2 runs (59 to 62 atoms): 633 to 3,947 s each on 32 vCPUs (AMD EPYC, Intel Xeon).", "basin hopping on the learned potentials PET-MAD-XS and PET-MAD-S (1.6), 2 runs (63 atoms): 412 to 462 s each on 16 vCPUs (AMD EPYC).", "r²SCAN+rVV10 relaxations of a coverage's candidates in our DFT code, with other functionals' single points (63 atoms): 13,547 s on 32 vCPUs (Intel Xeon).", "relaxations with a learned potential, and not DFT (63 atoms): 1 s on one shared H100."]}